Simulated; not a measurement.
{"formula": "GeSi", "crystal": "ordered SiGe", "space_group": "F-43m", "property": "how much a point defect lowers the lattice thermal conductivity", "of": {"defect": "N on Ge's site", "site": "4a (0, 0, 0)", "charge": -1, "unpaired_electrons": 0, "guest's_distance_from_that_site_in_r²SCAN_Å": 0.83, "masses_amu": {"N": 14.0, "Ge": 72.6}, "1e20_per_cm3_as_percent_of_the_atoms": 0.21}, "series": ["Defects on Ge's site in ordered SiGe, at a charge of −1, as scatterers of heat", "N on Ge's site in ordered SiGe, at each charge, as a scatterer of heat", "N on Ge's site in different crystals, at a charge of −1, as a scatterer of heat"], "method": {"programs": "VASP 6.6.1 for the forces, phono3py 4.13 for three-phonon scattering and the Boltzmann equation, FourPhonon 1.3 for four-phonon scattering, and our own scripts for the sum over the three lowest branches, isotope scattering (by Tamura's formula), relaxations, force constants and T-matrix", "steps": ["The defect's spin and starting structure were taken from a separate search of ours in VASP, among several structures. By that search's energies in r²SCAN, set against HSE06's band edges, this is its stable charge for Fermi levels from 0.83 to 1.09 eV above the valence-band top, in a gap of 1.09 eV.", "It was relaxed in r²SCAN in supercells of 64 and 216 sites, and from r²SCAN's structure in HSE06 and in PBEsol in 64, each at that method's own lattice constants, in a uniform background charge. Since one k-point can distort a defect in the small supercell, r²SCAN relaxed it there with 4 symmetric ones, and the force that one alone then leaves was taken out of the other two methods' relaxations. Its distances and stretching constants are given for the large supercell in r²SCAN, and for the small one in the other two.", "In each of those, force constants were calculated for the guest and its first neighbours, and for any far-moved or spin-bearing atoms and their neighbours, by moves of ±0.02 Å, with symmetry used for equivalent atoms. HSE06 and PBEsol take the change from the small supercell to the large one from r²SCAN. Further out, to about 11 Å, the change in the force constants comes from the defect's strain and the pure crystal's third-order constants.", "Each phonon's rate of scattering is the T-matrix's, which holds to all orders for one defect in an endless crystal (after Mingo and others, 2010). It's averaged over the defect's orientations, multiplied by the concentration, and added to the phonon's other rates. A rate that is given for a frequency is a weighted mean over the phonons within about 12% of it, each scaled to it as the fourth power (or within about 20% and as the square, for the pure crystal's). So near a sharp resonance it can be far from the rate at that very frequency. Mass and bonds interfere, so their separate parts don't add up to the whole. A resonance here is a frequency at which one scattering channel's phase shift rises through an odd multiple of π/2, where that channel scatters as strongly as it can. It may be sharp or very broad, and is counted only if the shift goes on by at least 0.1π before it falls back. The shifts are found with the crystal's spectrum smoothed over about 0.2% of its highest frequency, so a resonance that needs a sharper feature of that spectrum, such as a flat band's edge, isn't counted. In 200 tests on coarser grids of frequencies and wavevectors, 96% gave the same result within 3%. In the others the lowest resonance moved by up to 60%, or was found on only one grid.", "The pure crystal was relaxed in each method, at 0 K and with no thermal expansion. HSE06's was relaxed in r²SCAN with the hybrid's change in the forces and stress added, as found in a supercell of 64 atoms.", "Its harmonic force constants come from moving each atom by ±0.02 Å, in r²SCAN in a supercell of 216 atoms. HSE06's and PBEsol's are those, plus the method's own difference from r²SCAN in 64 atoms. Each supercell has one k-point, away from Γ, and a cutoff of 420 eV. The host's Ge has its d shell in the PAW core. The dipoles' long-range part has VASP's Born charges in PBEsol, and the electronic permittivity in r²SCAN from our DFT code.", "Its third- and fourth-order constants were fitted to the forces in small, randomly shaken supercells, in r²SCAN and in PBEsol. HSE06 has no fit of its own. It takes r²SCAN's, with the third order multiplied by 1.01, the ratio of the two methods' cubic forces in one shaken supercell.", "The conductivity is the lattice's alone, with three-phonon, four-phonon and natural isotope scattering, and is a mean over directions unless one is named. Relaxation times were summed over a mesh of 29,791 wavevectors, except in the three lowest branches, which our own script summed over 6,000 distinct ones that crowd towards Γ. There the three- and four-phonon rates are interpolated, with the three-phonon ones near Γ calculated on meshes two and four times as fine. For longer waves than were calculated, both are taken to fall as the square of the frequency. What the full solution of the Boltzmann equation adds to the relaxation times' result was taken from a mesh of 9,261 wavevectors, and the tunnelling between branches was added."], "known_error": "This method missed our pass mark against measurements at 300 K. For 11 impurities that give few free carriers, r²SCAN's added thermal resistivity is typically off by a factor of 1.6, either way, where the mark was 1.5. The worst three are off by 2.5 to 3, and the conductivity itself typically by 22%. Of 21 pairs of their samples that differ clearly, 15 are in the right order. A twelfth impurity gave no result. It's much worse for dopants that give free carriers. For five in Si, 3C-SiC and GaN, the measured added resistivity is typically four times r²SCAN's, and can be far more, probably because the carriers' own scattering is left out. So these values aren't those of a crystal with that many free carriers. The change in the force constants is cut off beyond the nearest atoms, in every method alike. Against r²SCAN's own forces for a frozen sound wave, on ten dopants, that put the bonds' part of the scattering off by about 10% in the middle of the acoustic band, and by a typical factor of 1.5 (2.7 at worst) at the lowest frequencies tested, either way. Against published calculations of 12 defects, r²SCAN's added resistivity is within 40% for nine. For three shallow dopants it's about two to four times smaller than theirs, which we haven't explained."}, "results": {"r²SCAN": {"mean_conductivity_at_300_K_without_free_carriers_W_per_m_K": {"pure": 128, "1e17 per cm³": 126, "1e18 per cm³": 114, "1e19 per cm³": 77.6, "1e20 per cm³": 32.5, "1e21 per cm³": 11.2}, "defects_per_cm3_that_lower_it_by": {"a tenth": 9.1e+17, "half": 1.9e+19}, "with_1e20_defects_per_cm3": {"fall_at_300_K_percent": 75, "added_thermal_resistivity_at_300_K_m_K_per_kW": 23, "conductivity_at_300_K_with_part_of_the_scattering_W_per_m_K": {"the change of mass alone": 86.4, "the change of the bonds alone": 33.2}, "other_conductivities_W_per_m_K": {"at 200 K": {"pure": 194, "with_defects": 44.3}, "at 400 K": {"pure": 95.0, "with_defects": 27.1}, "at 600 K": {"pure": 61.1, "with_defects": 21.1}, "with boundaries that limit free paths to 20 nm, at 300 K": {"pure": 10.5, "with_defects": 6.83}, "with boundaries that limit free paths to 100 nm, at 300 K": {"pure": 29.5, "with_defects": 12.2}, "with boundaries that limit free paths to 1000 nm, at 300 K": {"pure": 73.1, "with_defects": 18.2}}, "below_which_half_of_the_heat_is_carried_by_relaxation_times_at_300_K": {"frequency_THz": {"pure": 2.1}, "free_path_nm": {"pure": 780}}, "mean_scattering_rates_of_phonons_at_300_K_per_ns": {"0.5 THz": {"by_the_defects": 0.14, "by_their_mass_alone": 0.0062, "by_their_bonds_alone": 0.13, "in_the_pure_crystal": 0.74}, "1 THz": {"by_the_defects": 3.1, "by_their_mass_alone": 0.098, "by_their_bonds_alone": 3.2, "in_the_pure_crystal": 1.9}, "1.5 THz": {"by_the_defects": 39, "by_their_mass_alone": 0.5, "by_their_bonds_alone": 48, "in_the_pure_crystal": 2.6}, "2 THz": {"by_the_defects": 220, "by_their_mass_alone": 1.7, "by_their_bonds_alone": 230, "in_the_pure_crystal": 4.0}, "3 THz": {"by_the_defects": 66, "by_their_mass_alone": 14, "by_their_bonds_alone": 62, "in_the_pure_crystal": 22}, "4 THz": {"by_the_defects": 110, "by_their_mass_alone": 55, "by_their_bonds_alone": 90, "in_the_pure_crystal": 33}}}, "lowest_resonance": {"frequency_THz": 2.0}, "the_guest's_neighbours": [{"to": "3 Si", "distance_Å": 1.83, "stretching_constant_eV_per_Å2": 9.1}, {"to": "1 Si", "distance_Å": 3.11, "stretching_constant_eV_per_Å2": 1.2}], "Ge's_neighbours_in_the_pure_crystal": [{"to": "4 Si", "distance_Å": 2.4, "stretching_constant_eV_per_Å2": 7.3}], "principal_stiffnesses_against_moving_that_atom_alone_eV_per_Å2": {"N": [4.6, 18.4, 18.9], "Ge in the pure crystal": [12.7, 12.7, 12.7]}}, "HSE06": {"no_result": "In r²SCAN the defect relaxed to different structures in the two supercells, with an atom 0.97 Å apart, so the small supercell's force constants in HSE06 can't be corrected for its size."}, "PBEsol": {"no_result": "In r²SCAN the defect relaxed to different structures in the two supercells, with an atom 0.97 Å apart, so the small supercell's force constants in PBEsol can't be corrected for its size."}}, "agreement": "Fewer than two methods gave a result, so there's nothing to compare.", "structure": {"host": {"cell_in_Å": {"r²SCAN": {"a": 5.553}, "HSE06": {"a": 5.546}, "PBEsol": {"a": 5.56}}, "sites_in_r²SCAN": [["Ge", "4a", 0.0, 0.0, 0.0], ["Si", "4c", 0.25, 0.25, 0.25]], "starting_structure": "a calculated one from the Materials Project"}, "the_guest's_place_in_r²SCAN_as_fractions_of_the_cell": [0.915, 0.914, 0.914], "nearby_atoms_in_r²SCAN_in_Å_from_the_guest_with_x_along_a_and_y_in_the_plane_of_a_and_b": [["N", 0.0, 0.0, 0.0], ["Si", -0.77, 1.47, -0.76], ["Si", 1.47, -0.77, -0.76], ["Si", -0.77, -0.77, 1.48], ["Si", 1.79, 1.79, 1.81], ["Ge", -2.3, 0.44, -2.3], ["Ge", 0.44, -2.3, -2.3], ["Ge", -2.3, -2.3, 0.45], ["Ge", 0.48, 3.11, -2.16], ["Ge", 3.1, -2.16, 0.49], ["Ge", 3.11, 0.48, -2.16], ["Ge", -2.16, 3.1, 0.49], ["Ge", 0.49, -2.16, 3.11], ["Ge", -2.16, 0.49, 3.11], ["Si", -0.94, -0.94, -3.71], ["Si", -3.72, -0.94, -0.94], ["Si", -0.94, -3.72, -0.94]]}, "notes": {"on all the methods": ["These values are for this defect alone, spread at random, with no clusters or precipitates. The higher concentrations may be far more than the crystal can dissolve.", "A charged defect comes with free carriers or with other defects that balance its charge, and their own scattering is left out, as is any heat that carriers conduct. For a shallow dopant, the free carriers can scatter more than the dopant does.", "In r²SCAN the guest has moved 0.8 Å off the site of the Ge that it replaces, so it isn't a plain substitution.", "Spin–orbit coupling is left out.", "In r²SCAN, the added resistivity at 1e20 per cm³ changes by 1.7% without the finest mesh of wavevectors, by relaxation times.", "In the small supercell, one k-point leaves a force of up to 0.18 eV/Å in r²SCAN on the structure that was relaxed with several. So the defect feels its periodic images strongly there, and the other methods' differences from r²SCAN are less sure.", "The real material's atoms are disordered, which scatters phonons strongly. This ordered model conducts much better, so a defect lowers its conductivity by a larger share.", "The pure crystal's own force constants and scattering rates were calculated once beforehand, in 105 core-hours, which the runs below leave out.", "VASP prints its BRMIX warning once in a charged cell's first, rough run, since that starts from neutral atoms' density. That one is harmless."], "on r²SCAN": ["So only the large supercell's force constants are used."]}, "run_times": ["r²SCAN relaxation in VASP, 4 runs (64 to 216 atoms): 1,059 to 1,588 s each on 32 vCPUs (Intel Xeon).", "r²SCAN relaxation in VASP (64 atoms): 73 s on 16 vCPUs (Intel Xeon).", "r²SCAN force constants in VASP (64 atoms): 2,274 s on 16 vCPUs (Intel Xeon).", "the change in the force constants, and the supercell's stability, 4 runs: 2 s each on 4 vCPUs (AMD EPYC, Intel Xeon).", "r²SCAN force constants in VASP, 9 runs (216 atoms): 905 to 2,559 s each on 32 vCPUs (AMD EPYC, Intel Xeon).", "the T-matrix, and the Boltzmann equation in phono3py: 520 s on 16 vCPUs (AMD EPYC).", "the scattering's phase shifts, for any resonances: 77 s on 16 vCPUs (AMD EPYC).", "HSE06 relaxation in VASP (64 atoms): 662 s on 16 vCPUs (Intel Xeon).", "HSE06 force constants in VASP, 3 runs (64 atoms): 1,788 to 2,176 s each on 16 vCPUs (AMD EPYC, Intel Xeon).", "PBEsol relaxation in VASP (64 atoms): 73 s on 16 vCPUs (AMD EPYC).", "PBEsol force constants in VASP (64 atoms): 621 s on 16 vCPUs (Intel Xeon)."]}